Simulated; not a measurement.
{"formula": "NiCuAl", "space_group": "Pnma", "property": "Bader charges", "method": {"name": "r²SCAN, with Bader's analysis of the density", "program": "our DFT code", "known_error": "In our tests on over 100 crystals, our DFT code's and VASP's mean charges of an element differed by 0.01 e in the median, and by about 0.3 e at most, in perchlorates, where our DFT code's match a calculation with all the electrons."}, "notes": ["A Bader charge is not an oxidation state: in a salt it's usually smaller, and in an alloy it also counts how the atoms share the space.", "Our own script averages the atoms' charges, and gives any maximum of the density on a bond between two like atoms of a non-metal or metalloid to those atoms.", "Electrons between the atoms, as in an electride, count as an atom's unless the density has a maximum there."], "values": {"mean_charges_e": {"Ni": -1.07, "Cu": -0.68, "Al": 1.75}, "mean_basin_volumes_Å3": {"Ni": 15.1, "Cu": 13.8, "Al": 6.4}}, "structure": {"cell": {"a": 4.633, "b": 4.038, "c": 7.535}, "sites": [["Ni", "4c", 0.1501, 0.25, 0.1757], ["Cu", "4c", 0.1526, 0.25, 0.5066], ["Al", "4c", 0.1526, 0.25, 0.8473]], "relaxed_in": "r²SCAN", "starting_structure": "a calculated one from the Alexandria database"}, "ground_state": {"method": "r²SCAN", "program": "our DFT code", "energy_above_hull_meV_per_atom": 82, "magnetic_order": "none"}, "notes_on_the_results": {"notes": ["The remaining notes are on the crystal's structure and ground state.", "Another structure of this formula, one from Alexandria in space group Cmcm, lies 44 meV per atom below the crystal."]}, "run_times": {"this_property": ["Our DFT code, r²SCAN single point with Bader charges (12 atoms, 630 k-points): 88 s on 4 vCPUs (Intel Xeon)."]}}